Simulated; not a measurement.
{"formula": "Sr2Sb2O2Se3", "space_group": "C2/m", "property": "point defect", "of": {"defect": "F on Se's site", "site": ["Se", "4i", 0.3686, 0, 0.2966]}, "method": {"name": "r²SCAN supercell at one k-point, searched from several starting structures in PBEsol, relaxed in VASP, given its energies by single points in our DFT code, corrected for its size, and set against HSE06's band edges", "program": "VASP 6.6.1 for the supercells' structures, with our DFT code for their energies, our DFT code for the band edges and the permittivity, and pydefect 0.10.1 for the correction", "known_error": "Twenty donors' levels were 0.15 eV from measured ones on average, but the seven deeper than 0.1 eV were 0.4 off and the worst 1.4; formation energies were 0.5 eV off for Schottky and Frenkel pairs, nearly all in halides, and a like calculation of neutral oxygen vacancies was 0.8 eV off. All those tests but the oxygen vacancies' had VASP's energies for the supercells, and not our DFT code's. The cells weren't relaxed again in our DFT code, which would usually change the energies only slightly."}, "notes": ["F₂ and O₂ are taken as no richer than at 1000 K and 1 bar, and all else is at 0 K.", "Only the nearest neighbours are listed, so longer bonds may be left out.", "The remaining notes are on the crystal's structure and ground state.", "A measured crystal that otherwise matches it is reported with a distortion to a lower symmetry, which the calculated one lacks."], "caution": "Some of these results are doubtful; see the notes after them.", "values": {"host_band_gap_eV": 1.16, "stable_charges": [1, -1], "further_charges_may_be_stable": true, "transition_levels": [{"charges": "+1/-1", "above_valence_band_eV": 0.57, "below_conduction_band_eV": 0.59}], "formation_energy_with_fermi_level_at_valence_band_top_eV": {"+1": 0.66, "-1": 1.8}, "formation_energy_with_fermi_level_in_mid_gap_eV": 1.22, "growth_for_these_energies": {"favours_the_defect": "most", "chemical_potentials_from_elements_at_0_K_eV": {"F": -4.16, "Se": -0.48}, "in_equilibrium_with": ["elemental Sb", "solid SrSb₂O₄ (structure by analogy)", "solid SrF₂ from the Materials Project"]}}, "structure": {"cell": {"a": 13.394, "b": 4.036, "c": 9.561, "beta": 123.43}, "sites": [["Sr", "4i", 0.1021, 0, 0.3938], ["Sb", "4i", 0.3082, 0, 0.8553], ["O", "4i", 0.3137, 0, 0.6547], ["Se", "2a", 0, 0, 0], ["Se", "4i", 0.3686, 0, 0.2966]], "relaxed_in": "r²SCAN", "starting_structure": "a calculated one from the Alexandria database"}, "ground_state": {"method": "r²SCAN", "program": "our DFT code", "energy_above_hull_meV_per_atom": 0, "magnetic_order": "none"}, "notes_on_the_results": {"notes": ["By its imaginary polar vibration the perfect crystal would distort at 0 K, and these numbers are for the undistorted form.", "Charges from +1 to −1 were calculated, in a supercell of 54 atoms whose images lie 10.1 Å apart. There, at one mean-value k-point, away from Γ, VASP relaxed twelve defect structures with PBEsol, and then, with r²SCAN, the best at each charge that the defect held. A relaxation stops, often at its first step in the second functional, once it is predicted to gain under 4 meV more in the first or 8 meV in the second, and that gain is counted. One that runs out of steps may have up to 50 meV left. The size correction (after Kumagai and Oba) uses a static permittivity taken as 9 to over 200 by axis. In our DFT code's perturbation theory with r²SCAN a polar vibration is imaginary, at 20i cm⁻¹, so the crystal has no static permittivity of its own, and that vibration is taken as real and very soft. Of two sites it is on the one that is lowest at a charge of +1, by 0.63 eV in PBEsol. Its other charges were started only there, and on another site its levels may differ.", "Aligned by the mean electrostatic potential, HSE06's valence-band top lies 0.16 eV below r²SCAN's, and its conduction-band bottom 0.07 eV above r²SCAN's, whose gap is 0.93 eV with the supercell's settings. These values leave out spin–orbit coupling, which narrows the ground state's gap by 0.06 eV. Unless it is said below, a deep level stays put while those edges move, so its depth changes by that edge's shift.", "The formation energies and levels are from single points in our DFT code with r²SCAN, at the same k-point, on the structures that VASP relaxed: the perfect cell's and the defect's at charges of +1 and −1. The elements' energies are our DFT code's too, as the chemical potentials are. The structures, the spins and the orbitals that decide which states count are VASP's. So are r²SCAN's own gap and band edges above.", "The level (+1/−1) is where those two charges cross, but the charge 0 may be stable between them, since not every starting structure settled in the search for a distortion that traps its hole. The charge of +1 may not be stable at all, since the state at a charge of 0 may lie lower.", "At a charge of +1, it has 2 Sr at 2.47 to 2.50 Å, 1 Sb at 2.47 Å and 1 O at 2.86 Å, where Se had 2 Sb at 2.83 Å, 4 Sr at 3.39 to 3.42 Å and 2 O at 3.39 Å (of which 2 Sr are now 4.06 to 4.25 Å away, 1 Sb is now 4.15 Å away and 1 O is now 4.17 Å away), and lies 1.4 Å off the site. At a charge of −1, it has 2 Sr at 2.42 to 2.45 Å, 1 Sb at 2.44 Å and 1 O at 2.91 Å, where Se had 2 Sb at 2.83 Å, 4 Sr at 3.39 to 3.42 Å and 2 O at 3.39 Å (of which 2 Sr are now 4.03 to 4.20 Å away, 1 Sb is now 3.93 Å away and 1 O is now 4.30 Å away), and lies 1.5 Å off the site.", "Not every starting structure settled in the search for a distortion that traps a hole at a charge of −1, so a lower state at a charge of 0 may have been missed.", "These further numbers aren't settled. With a calculated band mass of 0.37 free-electron masses, a hydrogen-like model would bind the hole at a charge of 0 by under 0.01 eV.", "The remaining notes are on the crystal's structure and ground state.", "Without spin–orbit coupling, a narrow gap in r²SCAN of a compound of Sb, Te, Hg or Tl can be too wide as well as too narrow."]}, "run_times": {"this_property": ["Our DFT code, r²SCAN single point (9 atoms, 48 k-points): 8 s on 4 vCPUs (Intel Xeon).", "Our DFT code, HSE06 single point with band energies (9 atoms, 81 k-points, bands at 6 k-points): 87 s on 16 vCPUs (AMD EPYC).", "Our DFT code, r²SCAN single point with band energies (9 atoms, 108 k-points, bands at 4 k-points): 9 s on 4 vCPUs (AMD EPYC).", "Our DFT code, r²SCAN DFPT Γ-point phonons, permittivity and Born charges with their ground state (9 atoms, 108 k-points, 375-point k-mesh for the density and further k-points of its own for the field's response): 7.3 min on 16 vCPUs (Intel Xeon).", "Our DFT code, r²SCAN DFPT Γ-point phonons with their ground state (9 atoms, 432 k-points): 4.2 min on 16 vCPUs (Intel Xeon).", "pydefect, finite-size charge corrections, 11 runs: 2 to 4 s each on 4 vCPUs (AMD EPYC), summing to 34 s.", "Our DFT code, r²SCAN single point, 3 runs (54 atoms, 1 k-point): from 31 s to 1.8 min (both of those: charged cell) on 4 vCPUs (Intel Xeon), summing to 3.4 min.", "Its runs, timed or not, include those on the perfect crystal, and any on an element, but not those behind its hull of competing phases."]}}